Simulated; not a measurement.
{"formula": "CdBeTe2", "space_group": "I-42d", "property": "orbital make-up of the electronic states", "method": {"name": "r²SCAN+rVV10, with Löwdin's projections of the states", "program": "our DFT code", "known_error": "In our tests on 61 crystals, our DFT code and VASP agreed within 0.05 eV on a centre and 1 point on a share nine times in ten, but another choice of orbitals often changes a share by 10 to 60% of itself, and typically moves a centre by 0.1 eV, or by 0.3 for an early metal's d and 0.7 for a metal's p."}, "notes": ["Our DFT code projects the states on free atoms' orbitals, made orthogonal by Löwdin's method, and our own script averages over energy, so counts and shares are approximate.", "A shell's centre is the mean energy of the middle 80% of its filled states, over all its element's atoms, and its marks are the means around their 10% and 90% points. Its count includes its share of the bonds, so a formally empty shell has one too.", "In our tests against measurement (in arXiv:1505.05245 and arXiv:2007.11150), r²SCAN put the d states of Zn and Cd 1.6 to 3.2 eV too high.", "Energies are from the valence-band top, and states are counted down to −17 eV. A shell may have gaps between its marks, so its centre is a mean and needn't be a level. Weight in a distant band can pull a mark far out, and the centre too.", "The shares of the highest filled and the lowest empty state are means over any states that are degenerate with them. Those within 0.3 eV can differ, since a flatter band nearby can outweigh that state.", "These states are calculated without spin–orbit coupling, which would split Te 5p.", "The remaining notes are on the crystal's structure and ground state.", "The gap in r²SCAN+rVV10 is typically 20 to 30% too narrow, by our tests.", "With spin–orbit coupling a gap in r²SCAN+rVV10 is usually too narrow, so it needn't be nearer the real one than the gap without."], "caution": "Some of these results are doubtful; see the notes after them.", "values": {"filled_shells": {"Cd 4d": {"electrons_per_atom": 10.0, "centre_eV": -8.4, "lower_mark_eV": -8.6, "upper_mark_eV": -8.2}, "Te 5s": {"electrons_per_atom": 1.6, "centre_eV": -11.02, "lower_mark_eV": -11.7, "upper_mark_eV": -7.9}, "Te 5p": {"electrons_per_atom": 4.6, "centre_eV": -2.36, "lower_mark_eV": -4.6, "upper_mark_eV": -0.7}}, "shares_within_0.3_eV_of_the_valence_band_top_percent": {"Te 5p": 91, "Cd 4d": 2, "the rest": 7}, "shares_within_0.3_eV_of_the_conduction_band_bottom_percent": {"Te 5p": 18, "Te 5s": 7, "the rest": 75}, "shares_of_the_highest_filled_state_percent": {"Te 5p": 92, "Cd 4d": 2, "the rest": 5}, "shares_of_the_lowest_empty_state_percent": {"Te 5p": 21, "Te 5s": 2, "the rest": 77}}, "structure": {"cell": {"a": 6.141, "c": 11.774}, "sites": [["Cd", "4a", 0, 0, 0], ["Be", "4b", 0, 0, 0.5], ["Te", "8d", 0.3002, 0.25, 0.125]], "relaxed_in": "r²SCAN+rVV10", "starting_structure": "a calculated one from the Alexandria database"}, "ground_state": {"method": "r²SCAN+rVV10", "program": "our DFT code", "energy_above_hull_meV_per_atom": 18, "magnetic_order": "none"}, "notes_on_the_results": {"notes": ["The rest of the states lies in shells that aren't named, such as most elements' outer s, or in no orbital, as between the atoms. At the conduction-band bottom it is so large that the named shells are a poor description. Most metals' empty p shells aren't projected on, so their neighbours' counts and shares take in part of that weight."]}, "run_times": {"this_property": ["Our DFT code, r²SCAN+rVV10 single point with density of states (8 atoms, 5×5×5 k-mesh, 10×10×10 k-mesh for the density of states): 17 s on 16 vCPUs (AMD EPYC)."]}}